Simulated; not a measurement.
{"formula": "Na2Se", "space_group": "Fm-3m", "property": "an insulator's quasiparticle gap, as photoemission measures it", "method": {"name": "a repeat of G₀W₀, starting from the crystal as relaxed in r²SCAN+rVV10", "program": "VASP 6.6.1", "settings": {"start": "r²SCAN"}, "as_run": ["G₀W₀ was repeated only on a coarser k-mesh and with the smaller bases, with no estimate of the repeat's own error. The corrections for finer meshes and for the largest basis are our DFT code's in both results, and are unchecked."], "by_quantity": ["band gap, least direct gap: G₀W₀ from r²SCAN"], "the_first_calculation_in_general": "One step of many-body perturbation theory corrects a starting functional's band edges for screened exchange and correlation. Excitons, phonons and spin–orbit coupling, which usually lower absorption edges, are left out. Started from r²SCAN it averaged 0.1 eV above 24 simple solids' measured gaps, and started from HSE06 0.3, scattering by 0.2. From r²SCAN, shallow filled d levels left gaps too narrow, by 1.4 eV in CuCl and 0.5 in ZnO, probably partly because our basis is incomplete. Our DFT code calculates the quasiparticle levels. Our own scripts extrapolate them in plane waves and k-points, interpolate the corrections onto the crystal's denser bands, and for heavy atoms may estimate spin–orbit coupling from its effect in r²SCAN."}, "notes": ["VASP repeated G₀W₀ from r²SCAN on the ground state's structure, with its own PAW files, on 27 k-points. VASP also repeated the runs that extrapolate the basis, up to a cutoff of 260 eV in the screening, on a coarse mesh. The corrections for finer meshes and higher cutoffs are our DFT code's."], "caution": "Some of these results are doubtful; see the notes after them.", "values": {"band_gap_by_G₀W₀_from_r²SCAN_in_eV": 4.23, "least_direct_gap_by_G₀W₀_from_r²SCAN_in_eV": 4.23, "excess_of_the_least_direct_gap_over_the_band_gap_by_G₀W₀_from_r²SCAN_in_eV": 0}, "structure": {"cell": {"a": 6.751}, "sites": [["Na", "8c", 0.25, 0.25, 0.25], ["Se", "4a", 0, 0, 0]], "relaxed_in": "r²SCAN+rVV10", "starting_structure": "a measured one from the Crystallography Open Database"}, "notes_on_the_results": {"notes": ["Band gap by G₀W₀: 4.23 eV with VASP's runs in place of those of our DFT code, against 4.22 from our DFT code alone.", "G₀W₀ was repeated only on a coarser k-mesh and with the smaller bases, with no estimate of the repeat's own error. The corrections for finer meshes and for the largest basis are our DFT code's in both results, and are unchecked."]}, "run_times": {"this_calculation": ["VASP, G₀W₀@r²SCAN quasiparticle energies with their ground state, 4 runs (3 atoms): from 52 s (2×2×2 k-mesh, 384 bands, 165 eV screening cutoff) to 3.0 min (2×2×2 k-mesh, 752 bands, 260 eV screening cutoff) on 16 vCPUs, summing to 6.0 min."]}}